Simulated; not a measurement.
{"subject": "A step of wet etching: the Ge–H bond of GeH₂(SiH₃)–H, attacked in water by HF₂⁻, with 3 further water molecules", "context": "The cluster is a free molecule that stands for one site of SiGe, with no lattice to hold it. The etchant is met in buffered and dilute HF. Clusters and etchants are crossed systematically, so this needn't be a workable etch, and one step's rate isn't a film's etch rate.", "cluster_smiles": "[SiH3][GeH2:1][H:2]", "etchant_smiles": "[F-:3].F", "numbered_atoms": "1 is the centre, 2 leaves it, and 3 or an atom like it attacks. Protons on N, O, S and halogens are free to move, so the names are of the starting forms.", "total_charge": -1, "method": {"search": "A learned potential (OrbMol-v2), with a correction for the solvent that we fitted to DFT, searched at random for the complexes, intermediates and saddles, with protons passing directly or by way of the other molecules. It kept only paths on which the named etchant breaks the named bond, though a water may bind the centre too, and which leave the cluster's other bonds whole. So an attack by another of the molecules, on another bond or on a capping group may be faster. Most of that search ran on a quicker network that we taught to copy the potential, which then refined the lowest. All structures are closed shells, so no path by way of radicals, or of the solid's own electrons and holes, was searched.", "structures_and_vibrations": "B3LYP-D4 in PySCF, in a C-PCM continuum of water with SMD's radii (but at least 2 Å for metals), then converged the lowest candidates, followed each saddle downhill to both its ends by relaxations in short steps, and gave the vibrations, by differences of its forces. Its basis is def2-SVP on H to F, and def2-TZVP on heavier atoms without the main groups' f functions, with diffuse functions on N, chalcogens and halogens. Every structure, vibration and energy here is from DFT or beyond. ", "energies": "Final energies are single points by PySCF, in the def2-TZVPD basis with density fitting, in SMD's continuum of water at 25 °C, with SMD18's radii for Br and I and at least 2 Å for each metal. Elements past Kr have def2's scalar-relativistic core potentials, and there is no other relativity, no spin–orbit coupling and no counterpoise correction. The second continuum is C-PCM, with 1.2 times the van der Waals radii (1.32 Å for H, and at least 2.4 Å for metals) and no surface tensions. The values in a vacuum are on the same structures. There most ions with two or more negative charges don't bind their last electrons, which only the basis holds in. CCSD(T) is a composite estimate of its basis limit in a vacuum, with ωB97M-V's solvation energy added: Hartree–Fock in quadruple zeta, MP2's correlation extrapolated from triple and quadruple zeta (both by PySCF), and Psi4's DLPNO-CCSD(T) less its local MP2 in triple zeta, with its normal cut-offs, but for a tight one on pairs and looser ones on triples. The bases are jun-cc-pV(n+d)Z for H, B to F and Al to Cl, cc-pwCVnZ for the d block, and aug-cc-pwCVnZ less its highest diffuse shell for the heavier p block, with core potentials from Cu on. The d block's outer cores and the heavier p block's d shells are correlated, and other cores are frozen. On 14 small reactions of ours, the local approximation was 0.014 eV (0.6% of their mean size) from canonical CCSD(T) on average, and at most 0.04 eV (3%), and bound every complex a little too weakly.", "charges_and_bond_orders": "Charges, Wiberg's bond orders (both in intrinsic atomic orbitals) and frontier levels are ωB97M-V's in SMD. Atoms are numbered by their lines in that point's own structure, and angles are in degrees.", "free_energies": "A free energy adds to each method's energy the zero-point and thermal terms of a rigid rotor and harmonic oscillator, with Grimme's free-rotor entropy for soft modes, at 1 mol/L. Each state is the lowest arrangement that was found for it, with no symmetry number or entropy of conformers, so values are for one bond. Changes of conformer and of hydrogen bonds, the moves of protons away from an intermediate's centre or within the reactants' and products' complexes, and a metal's uptake of water are all taken to be fast.", "barriers_and_rates": "The barrier is the largest rise in free energy along the path, from the separate reactants, their complex, or any intermediate that is reached before that rise's top. B3LYP-D4, with estimated thermal terms, judges which minima off the path are so reached. But where such a minimum seemed deep enough to raise the barrier, and its way in lay within about 30 kJ/mol of that top, ωB97M-V at 25 °C settles it for all methods. Every method's barrier is along the path that is lowest by ωB97M-V, which needn't be its own lowest. Rates are Eyring's, with no tunnelling or recrossing. The continuum is that of pure water at 25 °C at every temperature, which is a rough stand-in for a hot or concentrated bath, and its own entropy is counted in the energy. Bringing molecules together costs a gas's entropy here, so a barrier from the separate reactants probably grows too fast with temperature, by roughly 15 kJ/mol in 100 K, and these rates give no reliable activation energy."}, "known_errors": "These calculations missed their check against measurements, in every method. On 31 measured rates of molecules in water, ωB97M-V's barriers are 13 kJ/mol (17%) off on average, which is over a hundredfold in rate. It orders 49 of 53 clearly different pairs of molecules' rates rightly, but its differences are about as far off as the measured ones are large. Against 19 etch rates of Si, Ge and their compounds, each taken as one site's barrier, it's 27 kJ/mol (30%) off, and orders only 16 of 21 clear pairs rightly, so it doesn't predict selectivities. Its 22 activation energies are 30 kJ/mol (51%) too low on average. No molecule tested an oxidation, fluoride's attack on Si, or any bond of Si or Ge but Si–O, and nothing tested HfO₂, ZrO₂, a low-k film or any III–V compound but AlN. For bonds of Ge, ωB97M-V rightly makes SiGe slower than Si in TMAH, but with a barrier 40 kJ/mol (46%) too high. That of Ge in H₂O₂ is 57 (83%) too high, which wrongly makes it slower than Si there, though it really etches far faster. In our own tests, three new searches in place of the one, with an earlier and less thorough way of following them up, moved 102 barriers by 4 kJ/mol (6%) on average, 13 of them by over 10, and by at most 26. Converging and vibrating the structures again in a triple-zeta basis on every atom moved 21 smaller cases' barriers by 1.2 kJ/mol (1.4%) on average, and by at most 4. The forces leave out the grid's response. Adding it, on a finer grid, moved 34 structures' free energies by 0.3 kJ/mol on average (0.4% of a typical barrier), and by at most 3.", "separate_reactants": {"about": "The zero of every level is the cluster alone at 1 mol/L, and the etchant together with its waters at 1 mol/L, each in the continuum. The etchant's waters are arranged as in a further search, for forms with fewer hydrogen bonds, whose softer vibrations lower the free energy. ", "cluster": {"centre": "Ge2", "centre's_charge": 0.23, "centre's_neighbours": [{"atoms": "Ge2–H6", "group": "H, which leaves", "length_ang": 1.542, "bond_order": 0.97, "charge": -0.09}, {"atoms": "Ge2–Si1", "group": "SiH₃", "length_ang": 2.39, "bond_order": 1.01, "charge": 0.43, "angle_from_the_leaving_atom": 111}, {"atoms": "Ge2–H7", "group": "H", "length_ang": 1.542, "bond_order": 0.97, "charge": -0.09, "angle_from_the_leaving_atom": 108}, {"atoms": "Ge2–H8", "group": "H", "length_ang": 1.542, "bond_order": 0.97, "charge": -0.09, "angle_from_the_leaving_atom": 108}], "highest_filled_eV": -10.049, "lowest_empty_eV": 1.314}, "etchant_with_its_waters": {"molecules": "HF₂⁻ + 3 H₂O", "highest_filled_eV": -11.33, "imaginary_modes_counted_as_real_per_cm": ["52i"]}}, "mechanism": "direct: no adduct of the new group was found to lie on the path", "lowest_path_found": [{"point": "the reactants' complex", "molecules": "GeSiH₆ + HF₂⁻ + 3 H₂O", "free_energy_at_25_C_kJ_per_mol": {"ωB97M-V": 38.5, "PBE0-D3(BJ)": 34.6, "r²SCAN-D4": 34.6, "LC-ωPBE-D3(BJ)": 38.5, "CCSD(T)": 42.9, "ωB97M-V in C-PCM": 43.2}, "energy_without_thermal_terms_by_ωB97M-V_kJ_per_mol": -20.8, "centre": "Ge2", "centre's_charge": 0.22, "centre's_neighbours": [{"atoms": "Ge2–H3", "group": "H, which leaves", "length_ang": 1.543, "bond_order": 0.97, "charge": -0.09}, {"atoms": "Ge2–Si1", "group": "SiH₃", "length_ang": 2.389, "bond_order": 1.01, "charge": 0.43, "angle_from_the_leaving_atom": 111}, {"atoms": "Ge2–H12", "group": "H", "length_ang": 1.543, "bond_order": 0.97, "charge": -0.09, "angle_from_the_leaving_atom": 108}, {"atoms": "Ge2–H13", "group": "H", "length_ang": 1.543, "bond_order": 0.97, "charge": -0.08, "angle_from_the_leaving_atom": 108}]}, {"point": "saddle 1", "what": "Between the two ends of its descents, Ge2–F4 forms, Ge2–H3 breaks and H14 moves from F5 to H3.", "unstable_mode_per_cm": "459i", "that_mode_mostly_changes": ["F5–H14", "H3–H14", "Ge2–H3"], "free_energy_at_25_C_kJ_per_mol": {"ωB97M-V": 139.3, "PBE0-D3(BJ)": 134.3, "r²SCAN-D4": 123.6, "LC-ωPBE-D3(BJ)": 145.9, "CCSD(T)": 159.9, "ωB97M-V in C-PCM": 137.3}, "energy_without_thermal_terms_by_ωB97M-V_kJ_per_mol": 80.7, "centre": "Ge2", "centre's_charge": 0.53, "centre's_neighbours": [{"atoms": "Ge2–H3", "group": "H₂, which leaves", "length_ang": 1.918, "bond_order": 0.37, "charge": -0.26}, {"atoms": "Ge2–Si1", "group": "SiH₃", "length_ang": 2.382, "bond_order": 0.98, "charge": 0.43, "angle_from_the_leaving_atom": 85}, {"atoms": "Ge2–F4", "group": "F", "length_ang": 1.977, "bond_order": 0.36, "charge": -0.67, "hydrogen_bonds_accepted": 1, "angle_from_the_leaving_atom": 177}, {"atoms": "Ge2–H12", "group": "H", "length_ang": 1.536, "bond_order": 0.94, "charge": -0.09, "angle_from_the_leaving_atom": 85}, {"atoms": "Ge2–H13", "group": "H", "length_ang": 1.533, "bond_order": 0.94, "charge": -0.09, "angle_from_the_leaving_atom": 89}], "other_changing_bonds": [{"atoms": "H3–H14", "length_ang": 1.013, "bond_order": 0.41}, {"atoms": "F5–H14", "length_ang": 1.152, "bond_order": 0.39}]}, {"point": "the products' complex", "molecules": "GeSiH₅F₂⁻ + H₂ + 3 H₂O", "free_energy_at_25_C_kJ_per_mol": {"ωB97M-V": 25.8, "PBE0-D3(BJ)": 41.8, "r²SCAN-D4": 24.8, "LC-ωPBE-D3(BJ)": 37.1, "CCSD(T)": 43.8, "ωB97M-V in C-PCM": 21.7}, "energy_without_thermal_terms_by_ωB97M-V_kJ_per_mol": -20.9, "centre": "Ge2", "centre's_charge": 0.71, "centre's_neighbours": [{"atoms": "Ge2–H3", "group": "H₂, which leaves", "length_ang": 3.868, "bond_order": 0, "charge": 0.0}, {"atoms": "Ge2–Si1", "group": "SiH₃", "length_ang": 2.386, "bond_order": 0.97, "charge": 0.4}, {"atoms": "Ge2–F4", "group": "F", "length_ang": 2.042, "bond_order": 0.33, "charge": -0.68, "hydrogen_bonds_accepted": 1}, {"atoms": "Ge2–F5", "group": "F", "length_ang": 1.987, "bond_order": 0.37, "charge": -0.68, "hydrogen_bonds_accepted": 1}, {"atoms": "Ge2–H12", "group": "H", "length_ang": 1.537, "bond_order": 0.94, "charge": -0.11}, {"atoms": "Ge2–H13", "group": "H", "length_ang": 1.535, "bond_order": 0.93, "charge": -0.11}], "imaginary_modes_counted_as_real_per_cm": ["42i"]}], "barrier": {"at_25_C_kJ_per_mol": {"ωB97M-V": 139.3, "PBE0-D3(BJ)": 134.3, "r²SCAN-D4": 123.6, "LC-ωPBE-D3(BJ)": 145.9, "CCSD(T)": 159.9, "ωB97M-V in C-PCM": 137.3}, "range_over_the_methods_kJ_per_mol": 36.3, "that_range_as_percent_of_ωB97M-V's_barrier": 26, "by_ωB97M-V_it_runs": "from the separate reactants to saddle 1", "its_parts_by_ωB97M-V_kJ_per_mol": {"energy_in_a_vacuum": 55.2, "the_continuum": 25.6, "zero_point_energy": 2.9, "thermal_enthalpy": -3.5, "minus_T_times_entropy": 59.2}, "the_same_rise_by_the_structures'_B3LYP-D4_kJ_per_mol": 140.4}, "rates": [{"celsius": 25, "barrier_by_ωB97M-V_kJ_per_mol": 139.3, "log10_of_the_rate_per_second_with_1_mol_per_L_of_etchant": {"ωB97M-V": -11.6, "PBE0-D3(BJ)": -10.7, "r²SCAN-D4": -8.9, "LC-ωPBE-D3(BJ)": -12.8, "CCSD(T)": -15.2, "ωB97M-V in C-PCM": -11.3}, "log10_of_the_dilute_rate_constant_from_the_separate_reactants_by_ωB97M-V_L_per_mol_s": -11.6}, {"celsius": 80, "barrier_by_ωB97M-V_kJ_per_mol": 149.9, "log10_of_the_rate_per_second_with_1_mol_per_L_of_etchant": {"ωB97M-V": -9.3, "PBE0-D3(BJ)": -8.6, "r²SCAN-D4": -7.0, "LC-ωPBE-D3(BJ)": -10.3, "CCSD(T)": -12.3, "ωB97M-V in C-PCM": -9.0}}], "net_reaction": {"about": "That bond's reaction with the neutral reagent, between separate molecules in the continuum with no explicit water, each at 1 mol/L but for water, which is pure. Against eight measured equilibria, ωB97M-V's net reactions are 28 kJ/mol (109%) too favourable for the four in which HF replaces a borate's OH, and 6 (47%) off on average for the rest. Against the NBS tables (Wagman et al., J. Phys. Chem. Ref. Data 11, Suppl. 2, 1982), ωB97M-V in SMD hydrates a lone HF 14 kJ/mol (43%) too weakly, and a water 4 kJ/mol (16%) too strongly, which by itself makes the side with HF too high.", "smiles": "F + [SiH3][GeH3] >> [F][GeH2][SiH3] + [H][H]", "free_energy_at_25_C_kJ_per_mol": {"ωB97M-V": -25.3, "PBE0-D3(BJ)": -16.9, "r²SCAN-D4": -29.1, "LC-ωPBE-D3(BJ)": -20.6, "CCSD(T)": -17.2, "ωB97M-V in C-PCM": -25.4}, "energy_without_thermal_terms_by_ωB97M-V_kJ_per_mol": -21.6}, "other_saddles_or_held_points": {"about": "These are the structures' own B3LYP-D4 energies, with no thermal terms, above the reactants' complex. None is on the paths above.", "list": [{"between": ["the products' complex", "an adduct"], "is_a_saddle": true, "energy_kJ_per_mol": 111.4, "changing_bonds_ang": ["Ge–H 1.79", "Ge–F 2.02", "H–H 1.08", "F–H 1.09"]}, {"between": ["an adduct", "a side reaction's product"], "is_a_saddle": true, "energy_kJ_per_mol": 113.2, "changing_bonds_ang": ["Si–F 2.64", "Ge–F 2.56"]}, {"between": ["the products' complex", "a side reaction's product"], "is_a_saddle": true, "energy_kJ_per_mol": 115.7, "changing_bonds_ang": ["Si–F 2.67", "Ge–H 1.61", "Ge–F 2.50", "F–H 0.97"]}]}, "starts_in_the_search": 10517, "series": ["Ge–H, with H or SiH₃ on the centre, in which what changes is the number of SiH₃ groups on the centre", "Ge(SiH₃)–H, with H or OH on the centre, in which what changes is the number of OH groups on the centre", "Ge(SiH₃)–H, with H or F on the centre, in which what changes is the number of F groups on the centre", "GeH₂(SiH₃)–H with each etchant"], "structures_ang": {"the separate cluster": ["Si -0.064 -1.006 -0.659", "Ge 0.063 0.990 0.649", "H -1.444 -1.201 -1.174", "H 0.865 -0.924 -1.816", "H 0.305 -2.189 0.162", "H -0.323 2.220 -0.197", "H 1.495 1.201 1.182", "H -0.896 0.911 1.854"], "the reactants' complex": ["Si -1.117 0.593 -1.750", "Ge 1.063 1.502 -2.102", "H 2.116 0.378 -2.200", "F -1.651 0.588 2.400", "F -2.310 -1.560 1.987", "O 1.834 -1.238 0.564", "O 0.865 1.039 1.742", "O -0.287 -3.049 0.899", "H -1.108 -0.399 -0.649", "H -1.588 -0.079 -2.991", "H -2.076 1.676 -1.412", "H 1.471 2.441 -0.947", "H 1.106 2.315 -3.412", "H -1.993 -0.510 2.187", "H 1.963 -1.035 -0.375", "H 1.493 -0.395 0.958", "H 0.871 1.757 1.090", "H -0.090 0.899 1.967", "H -1.013 -2.508 1.280", "H 0.452 -2.414 0.764"], "saddle 1": ["Si -0.093 1.628 1.344", "Ge -1.296 1.066 -0.635", "H -2.498 0.151 0.546", "F -0.127 2.073 -1.871", "F -2.095 -1.881 1.176", "O 2.272 -1.049 0.059", "O 0.154 -2.796 0.045", "O 2.328 0.940 -1.906", "H 0.252 0.389 2.085", "H -0.969 2.463 2.208", "H 1.152 2.383 1.054", "H -2.531 1.877 -1.057", "H -1.049 -0.252 -1.378", "H -2.299 -0.802 0.827", "H 1.483 -1.646 0.078", "H 2.362 -0.723 0.967", "H -0.077 -2.989 -0.876", "H -0.680 -2.456 0.449", "H 2.269 0.255 -1.204", "H 1.443 1.369 -1.911"], "the products' complex": ["Si -0.283 0.575 1.559", "Ge -0.933 0.738 -0.731", "H -3.623 1.368 1.975", "F 0.437 2.245 -0.891", "F -2.206 -0.783 -0.616", "O 2.092 -1.696 -0.375", "O -0.480 -2.881 -0.469", "O 2.702 0.917 -1.080", "H -0.722 1.804 2.273", "H 1.194 0.485 1.678", "H -0.886 -0.600 2.240", "H -2.053 1.706 -1.142", "H -0.196 0.020 -1.870", "H -3.790 0.752 1.561", "H 2.276 -0.760 -0.636", "H 2.370 -1.747 0.552", "H -1.153 -2.167 -0.524", "H 0.382 -2.410 -0.458", "H 1.878 1.470 -1.042", "H 2.994 0.963 -2.003"]}, "run_times": ["search by a learned potential (OrbMol-v2) plus a model of solvation, 2 runs (12 to 20 atoms): 333 to 963 s each on 16 vCPUs (AMD EPYC).", "convergence of saddles, with the descents to their ends, by B3LYP-D4 in C-PCM water, in PySCF, 3 runs (20 atoms): 333 to 432 s each on 8 vCPUs (AMD EPYC).", "relaxation of the lowest candidates by B3LYP-D4 in C-PCM water, in PySCF, 2 runs (20 atoms): 288 to 402 s each on 8 vCPUs (AMD EPYC).", "vibrations by B3LYP-D4 in C-PCM water, in PySCF, 3 runs (20 atoms): 377 to 384 s each on 16 vCPUs (AMD EPYC).", "search by a learned potential (OrbMol-v2) plus a model of solvation, 4 runs (2 to 8 atoms): 11 to 25 s each on 4 vCPUs (AMD EPYC).", "relaxation of the lowest candidates by B3LYP-D4 in C-PCM water, in PySCF, 5 runs (2 to 12 atoms): 12 to 105 s each on 4 vCPUs (AMD EPYC).", "vibrations by B3LYP-D4 in C-PCM water, in PySCF, 5 runs (2 to 12 atoms): 4 to 189 s each on 4 vCPUs (AMD EPYC, Intel Xeon).", "def2-TZVPD single points in PySCF, in four functionals in SMD water, and in ωB97M-V also in C-PCM and a vacuum, 8 runs (2 to 20 atoms): 5 to 402 s each on 4 vCPUs (AMD EPYC, Intel Xeon)."]}